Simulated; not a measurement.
{"formula": "Sc2CoAg", "space_group": "P4/mmm", "property": "magnetic moments under pressure", "method": {"name": "r²SCAN, from cells of slightly less and more volume with the shape and atoms relaxed, at 0 K", "program": "dft", "known_error": "In our tests of r²SCAN on three strongly magnetic metals, the net moment's fall with pressure was within 12% of the measured one in two of them, but three times too small in YFe₂, and in 29 crystals whose d ln m/d ln V was 1 or more, another meta-GGA found no magnetic order in half, and typically differed by a factor of two in the rest."}, "notes": ["The remaining notes are on the crystal's structure and ground state.", "r²SCAN can give a metal moments that are too large, or that the real one lacks, and can choose the wrong order."], "structure": {"cell": {"a": 3.202, "c": 6.936}, "sites": [["Sc", "2g", 0, 0, 0.2201], ["Co", "1c", 0.5, 0.5, 0], ["Ag", "1d", 0.5, 0.5, 0.5]], "relaxed_in": "r²SCAN", "starting_structure": "a calculated one from the Alexandria database"}, "values": {"log_moment_slope_with_log_volume": 1.22, "hydrostatic_bulk_modulus_GPa": 91.2}, "ground_state": {"method": "r²SCAN", "program": "dft", "energy_above_hull_meV_per_atom": 0, "magnetic_order": "antiferromagnetic"}, "notes_on_the_results": {"notes": ["With 2% less and more volume (steps of 0.02 in ln V), and the shape and atoms relaxed, in the same magnetic order, the pressure changes by +1.91 and −1.74 GPa, which is a bulk modulus of 91.2 GPa. Each 1% of volume changes a by 0.29% and c by 0.42%.", "The integral of the spin density's size, which is 0.56 μB per atom, changes by −2.48% when squeezed and by +2.41% when stretched, so d ln m/d ln V is 1.22."]}, "run_times": {"this_property": ["r²SCAN relaxation in a fixed cell, 5 runs (8 atoms, 676 k-points, spin-polarised): from 17 s (1 step) to 26 s (3 steps) on 16 vCPUs (AMD EPYC), summing to 1.7 min."]}}